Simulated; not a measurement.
{"defect": "a vacancy of N", "place": "1.5 Å into the GaN from interface 1, the Ga face, (0001), of GaN under HfO₂", "stack": "HfO₂ on GaN(0001)", "series": ["the N vacancy in a stack of HfO₂ on GaN(0001), by its depth at interface 1, the Ga face, (0001), of GaN under HfO₂"], "model": "The clean cell has 263 atoms and is 11.5 × 11.5 Å in the plane. It repeats 13 Å of GaN and 10 Å of amorphous HfO₂, with no vacuum. The cell is a periodic stack of 13 Å of GaN(0001), at its own r²SCAN lattice in the plane, and 10 Å of amorphous HfO₂, of about 9.7 g/cm³. The channel's two faces have 14 Ga–O, 12 N–Hf, 3 N–H and 1 Ga–H bonds. The film has just enough oxygen to close every shell. The learned potentials NEP89 and PET-MAD melted the film and cooled it over about 110 ps, with restraints that kept the faces' chosen bonds, the layers and a small dipole, and kept it from crystallising. It was chosen from several such quenches for a clean gap and a weak field in the channel, in r²SCAN. r²SCAN made and undid 12 defects in it, to let it settle, and relaxed its atoms and its period. A real interface has many local structures, and this is only one model.", "method": "Plane-wave PAW DFT in our DFT code, with waves that fade out about a cutoff of 510 eV and end at 561, the one k-point (¼, ¼, ¼) and 0.01 eV of Gaussian smearing. The meta-GGA r²SCAN and the screened hybrid HSE06 each relaxed all the atoms, at a fixed lattice. The learned potential PET-MAD, which knows no charge, relaxed 86 starts near this site and proposed 32 forms. Rough neutral single points, and then the relaxed states' orbitals, suggested which charges could be stable with the Fermi level between about -1.1 and 4.5 eV on HSE06's scale below. No charge past ±4 was tried, nor past ±2 in a cell that differs from the clean one only by an O atom or an added H. r²SCAN relaxed the likeliest forms, and some that were built by rule, with the charge +3, +2, +1, 0, −1, −2, −3 or −4. In each charge that it held, it also relaxed any new form among the lowest two that another learned potential found from those forms and 32 or more distortions. That search had two rounds, whose starts and forms are counted together, repeats included. The second had more and other distortions, and handed up to twice as many forms to r²SCAN. HSE06 relaxed the lowest of them and further starts, with the charge +3, +2, +1, 0, −1, −2, −3 or −4. Each charge's lowest state was then solved again, in every functional, with a free spin and a search for lower electronic states. A charge counts only if it stays at the defect. Its periodic images are removed by this study's own solution of Komsa and Pasquarello's model, with a Gaussian charge and a fitted dipole between layers of calculated permittivity, lined up at the far atoms. As a check, HSE06 relaxed each state again in a cell of twice the area, without that search. A layer's band edges are calculated apart, in the same functional on a k-mesh, and lined up by the potential at its inner atoms. They are the bulk material's, and lack a thin layer's confinement, though a monolayer's are those of the lone sheet. A crystal's have r²SCAN's shift from spin–orbit coupling, which nothing else has, and a glass's lie in the tails of its bands. No energy has vibrations or temperature.", "known_errors": "Against 10 measured levels of dangling bonds at Si and SiC under SiO₂, HSE06 was 0.58 eV off on average (28% of the gap). That failed our check, as it did no better between like cases than predicting no change. On Si its +1/0 levels were on average 0.31 eV too low (28%), and its 0/−1 levels 0.13 eV too high (12%). On SiC those of a C adatom over a second-layer C, which may not be the measured centre, were 2.01 eV too high (62%). On the hollow site, which was tried afterwards, its +1/0 level was 0.43 eV too low (13%), and its 0/−1 level 0.92 eV too high (28%). Against 46 measured levels of main-group defects in bulk crystals, placed in the middle of such stacks' channels, HSE06 gave a value for 43, and was 0.13 eV off on average (7% of the gap). That missed our marks, but beat predicting no change between like cases. Against 24 measured levels of transition metals placed likewise, HSE06 was 0.18 eV off on average (13% of the gap). That passed our check. Against 9 measured levels in insulators, which are less surely assigned, HSE06 gave a value for 7, and was 0.54 eV off on average (8% of the insulator's calculated gap), mostly too low. That missed our marks, but beat predicting no change between like cases. Against 36 measured valence offsets at insulators, HSE06 was 0.73 eV off on average (36% of their size), mostly too low. That missed our marks, but beat predicting no change between like cases. HSE06's isotropic hyperfine couplings were a median of 22% from 9 measured ones. That missed our marks, but beat predicting no change between like cases. This stack's HSE06 barrier for holes from GaN into amorphous HfO₂, at its (0001) face, is 0.45 eV (75%) over the median of 5 laboratories' measurements, which span 1.1 eV. This stack's HSE06 barrier for holes from GaN into amorphous HfO₂, at its (000-1) face, is 0.71 eV (51%) under one laboratory's measurement. A 4×4 k-mesh moved r²SCAN's formation energies of seven defects by up to 0.03 eV (about 1%) in a stack on Si that is 12 Å wide, and a Si vacancy's by 0.18 eV (about 5%) in one of 11 Å. The search for forms had one round unless the method says two, and it can miss a lower one, above all in a glass. After one round, a harder search put some charge over 0.1 eV lower in r²SCAN in 18 of 70 random defects, by 0.55 eV on average (19% of those formation energies) and up to 1.3. After two, a third round did so in 8 of 50 others, by 0.47 eV on average (23% of those formation energies) and up to 1.0. A state with fewer than two unpaired electrons had our DFT code's light search for lower electronic states, and its standard one lowered none of 180 such states. In 139 defects, VASP's r²SCAN levels on the same structures differed by 0.02 eV on average (0.8% of the first layer's HSE06 gap).", "notes": ["In HSE06's charge +3, +2 and +1 a neighbouring O has moved into the vacant site and left its own, which makes another defect. So a level between such a charge and another joins two different defects.", "In HSE06 these atoms have left their sites in the clean stack, by up to 1.9 Å: in charge +3, O157 and O162. The energies and levels of such a charge include that rearrangement.", "In HSE06's charge +2 and +1 the stack has rebonded well beyond the defect, and an atom over 5 Å away has moved by over 1 Å. Its energy and levels include that rearrangement.", "A cell of twice the area moves HSE06's energy of charge −3 by +0.19 eV, so the values aren't converged to better than that.", "In a cell of twice the area, charge −2 and −3 relaxed to other bonds, which is part of its change there.", "In HSE06's charge +3 the atoms that have moved or rebonded reach nearly or right across the cell, so that form may need its own periodic images. ", "At a level outside the gap of GaN, one of the two charges would in time give its carrier to those bands. It stays at the defect here, since this thin cell's gap is wider or its own atoms hold it."], "conventions": "Edges, levels and orbitals count from each functional's own valence edge of GaN, where that layer comes nearest to the defect. A formation energy has the Fermi level there, and exchanges atoms with N₂ molecules. Atoms keep their numbers in the clean stack. The near atoms' places count from the defect's centre, with z across the layers. Each is at its periodic image nearest that, so a bond may cross the cell's edge. An IAO charge is an atom's charge in our DFT code's intrinsic atomic orbitals. A distortion includes any shift of whole layers against each other, which so small a cell can exaggerate.", "the_site_in_the_clean_stack_in_HSE06": {"atoms": [{"atom": "N124", "bonds_angstrom": ["Ga 1.942", "Ga 1.944", "Ga 1.955", "Ga 1.983"], "bond_angles_degrees": [106.1, 106.4, 107.3, 109.3, 110.3, 116.9], "iao_charge": -0.87}], "distances_between_its_neighbours_angstrom": [3.14, 3.15, 3.16, 3.17, 3.2, 3.32]}, "band_edges_eV": {"HSE06": {"GaN": {"valence": 0.0, "conduction": 3.21}, "amorphous HfO₂": {"valence": -1.06, "conduction": 4.49}}, "HISS": {"GaN": {"valence": 0.0, "conduction": 4.06}, "amorphous HfO₂": {"valence": -1.25, "conduction": 5.11}}, "TASK": {"GaN": {"valence": 0.0, "conduction": 3.11}, "amorphous HfO₂": {"valence": -0.94, "conduction": 4.38}}, "r²SCAN": {"GaN": {"valence": 0.0, "conduction": 2.36}, "amorphous HfO₂": {"valence": -0.85, "conduction": 3.59}}, "G₀W₀ from HSE06, in the bulk crystal, on HSE06's scale, with no like correction to the defect's levels": {"known_error": "G₀W₀'s edges aren't shown to be better than the hybrids'. It has no vertex terms or vibrations, its gap of Si is 1.41 eV, or 26% over the 1.12 measured at room temperature, and a start from r²SCAN made seven crystals' gaps 6 to 15% narrower.", "GaN": {"valence": -0.8, "conduction": 3.11}}}, "lowest held charges as the Fermi level rises through the gap of GaN": {"HSE06": ["+3", "+1"], "HISS": ["+3", "+1"], "TASK": ["+3", "+1"], "r²SCAN": ["+3", "+1"]}, "charge_transition_levels": [{"charges": "+3/+2", "eV": {"HSE06": 1.89, "r²SCAN": 1.2}, "against GaN": {"in the gap": ["HSE06", "HISS", "TASK", "r²SCAN"]}, "in_HSE06": {"both_charges_can_be_the_lowest": false, "mass_weighted_distortion_angstrom_root_u": 18.0, "note": "The two charges differ in their bonds, so the distortion and any relaxation energy include that rebonding, which may have a barrier.", "from the edges of GaN, eV": {"over_valence": 1.89, "under_conduction": 1.32}, "from the edges of amorphous HfO₂, eV": {"over_valence": 2.96, "under_conduction": 2.59}, "at the fixed atoms of charge +2": {"vertical_level_eV": 0.04, "relaxation_energy_eV": 1.86}}}, {"charges": "+3/+1", "eV": {"HSE06": 1.68, "HISS": 1.97, "TASK": 1.14, "r²SCAN": 1.07}, "against GaN": {"in the gap": ["HSE06", "HISS", "TASK", "r²SCAN"]}, "in_HSE06": {"both_charges_can_be_the_lowest": true, "mass_weighted_distortion_angstrom_root_u": 18.4, "note": "The two charges differ in their bonds, so the distortion and any relaxation energy include that rebonding, which may have a barrier.", "from the edges of GaN, eV": {"over_valence": 1.68, "under_conduction": 1.53}, "from the edges of amorphous HfO₂, eV": {"over_valence": 2.74, "under_conduction": 2.81}}}, {"charges": "+2/+1", "eV": {"HSE06": 1.46, "HISS": 1.84, "TASK": 1.09, "r²SCAN": 0.95}, "against GaN": {"in the gap": ["HSE06", "HISS", "TASK", "r²SCAN"]}, "in_HSE06": {"both_charges_can_be_the_lowest": false, "mass_weighted_distortion_angstrom_root_u": 3.5, "note": "The two charges differ in their bonds, so the distortion and any relaxation energy include that rebonding, which may have a barrier.", "from the edges of GaN, eV": {"over_valence": 1.46, "under_conduction": 1.75}, "from the edges of amorphous HfO₂, eV": {"over_valence": 2.53, "under_conduction": 3.03}, "at the fixed atoms of charge +2": {"vertical_level_eV": 2.56, "relaxation_energy_eV": 1.1}, "at the fixed atoms of charge +1": {"vertical_level_eV": 0.47, "relaxation_energy_eV": 0.99}, "eV in a cell of twice the area": 1.37}}, {"charges": "+1/0", "eV": {"HSE06": 4.71, "HISS": 5.33, "TASK": 4.51, "r²SCAN": 4.08}, "against GaN": {"over the conduction edge": ["HSE06", "HISS", "TASK", "r²SCAN"]}, "in_HSE06": {"both_charges_can_be_the_lowest": false, "mass_weighted_distortion_angstrom_root_u": 23.3, "note": "The two charges differ in their bonds, so the distortion and any relaxation energy include that rebonding, which may have a barrier.", "from the edges of GaN, eV": {"over_valence": 4.71, "under_conduction": -1.5}, "from the edges of amorphous HfO₂, eV": {"over_valence": 5.77, "under_conduction": -0.22}, "at the fixed atoms of charge 0": {"vertical_level_eV": 1.77, "relaxation_energy_eV": 2.94}, "eV in a cell of twice the area": 4.67}}, {"charges": "+1/−1", "eV": {"HSE06": 3.67, "HISS": 4.25, "TASK": 3.35, "r²SCAN": 3.07}, "against GaN": {"over the conduction edge": ["HSE06", "HISS", "TASK", "r²SCAN"]}, "in_HSE06": {"both_charges_can_be_the_lowest": true, "mass_weighted_distortion_angstrom_root_u": 24.1, "note": "The two charges differ in their bonds, so the distortion and any relaxation energy include that rebonding, which may have a barrier.", "from the edges of GaN, eV": {"over_valence": 3.67, "under_conduction": -0.46}, "from the edges of amorphous HfO₂, eV": {"over_valence": 4.74, "under_conduction": 0.82}, "eV in a cell of twice the area": 3.66}}, {"charges": "0/−1", "eV": {"HSE06": 2.64, "HISS": 3.17, "TASK": 2.18, "r²SCAN": 2.07}, "against GaN": {"in the gap": ["HSE06", "HISS", "TASK", "r²SCAN"]}, "in_HSE06": {"both_charges_can_be_the_lowest": false, "mass_weighted_distortion_angstrom_root_u": 3.5, "from the edges of GaN, eV": {"over_valence": 2.64, "under_conduction": 0.57}, "from the edges of amorphous HfO₂, eV": {"over_valence": 3.71, "under_conduction": 1.85}, "at the fixed atoms of charge 0": {"vertical_level_eV": 3.49, "relaxation_energy_eV": 0.84}, "at the fixed atoms of charge −1": {"vertical_level_eV": 1.78, "relaxation_energy_eV": 0.86}, "eV in a cell of twice the area": 2.65}}, {"charges": "−1/−2", "eV": {"HSE06": 3.83, "HISS": 4.35, "TASK": 3.59, "r²SCAN": 3.15}, "against GaN": {"over the conduction edge": ["HSE06", "HISS", "TASK", "r²SCAN"]}, "in_HSE06": {"both_charges_can_be_the_lowest": false, "mass_weighted_distortion_angstrom_root_u": 19.0, "that without the shift of the whole GaN against the rest": 16.3, "note": "The two charges differ in their bonds, so the distortion and any relaxation energy include that rebonding, which may have a barrier.", "from the edges of GaN, eV": {"over_valence": 3.83, "under_conduction": -0.62}, "from the edges of amorphous HfO₂, eV": {"over_valence": 4.89, "under_conduction": 0.66}, "at the fixed atoms of charge −2": {"vertical_level_eV": 2.86, "relaxation_energy_eV": 0.96}, "eV in a cell of twice the area": 3.9}}, {"charges": "−1/−3", "eV": {"HSE06": 3.79, "HISS": 4.36, "TASK": 3.48, "r²SCAN": 3.15}, "against GaN": {"over the conduction edge": ["HSE06", "HISS", "TASK", "r²SCAN"]}, "in_HSE06": {"both_charges_can_be_the_lowest": true, "mass_weighted_distortion_angstrom_root_u": 17.4, "that without the shift of the whole GaN against the rest": 14.4, "note": "The two charges differ in their bonds, so the distortion and any relaxation energy include that rebonding, which may have a barrier.", "from the edges of GaN, eV": {"over_valence": 3.79, "under_conduction": -0.58}, "from the edges of amorphous HfO₂, eV": {"over_valence": 4.85, "under_conduction": 0.7}, "eV in a cell of twice the area": 3.88}}, {"charges": "−2/−3", "eV": {"HSE06": 3.75, "HISS": 4.38, "TASK": 3.38, "r²SCAN": 3.15}, "against GaN": {"over the conduction edge": ["HSE06", "HISS", "TASK", "r²SCAN"]}, "in_HSE06": {"both_charges_can_be_the_lowest": false, "mass_weighted_distortion_angstrom_root_u": 11.2, "that without the shift of the whole GaN against the rest": 9.2, "note": "The two charges differ in their bonds, so the distortion and any relaxation energy include that rebonding, which may have a barrier.", "from the edges of GaN, eV": {"over_valence": 3.75, "under_conduction": -0.54}, "from the edges of amorphous HfO₂, eV": {"over_valence": 4.82, "under_conduction": 0.74}, "at the fixed atoms of charge −2": {"vertical_level_eV": 4.33, "relaxation_energy_eV": 0.58}, "at the fixed atoms of charge −3": {"vertical_level_eV": 2.88, "relaxation_energy_eV": 0.88}, "eV in a cell of twice the area": 3.86}}], "U = E(q+1) + E(q−1) − 2E(q), in eV, by q": {"+2": {"TASK": -0.1}, "+1": {"HSE06": 3.25, "HISS": 3.5, "TASK": 3.42, "r²SCAN": 3.13}, "0": {"HSE06": -2.07, "HISS": -2.16, "TASK": -2.34, "r²SCAN": -2.01}, "−1": {"TASK": 1.41, "r²SCAN": 1.08}, "−2": {"HSE06": -0.08, "HISS": 0.02, "TASK": -0.21, "r²SCAN": 0.01}}, "charge_states": [{"charge": "+3", "formation_energy_eV": {"HSE06": -4.17, "HISS": -4.87}, "in_HSE06": {"net_spin_moment_mu_B": 0, "atoms": [{"atom": "Ga142", "bonds_angstrom": {"N128": 1.925, "N129": 1.961, "O162": 2.017, "O157": 2.064, "O153": 2.285}, "iao_charge": 0.99, "iao_charge_in_the_clean_stack": 0.9}, {"atom": "Ga138", "bonds_angstrom": {"N123": 1.895, "O153": 1.941, "N133": 1.946, "O157": 1.972}, "bond_angles_degrees": [77.3, 100.8, 105.5, 112.4, 121.5, 137.0], "iao_charge": 0.96, "iao_charge_in_the_clean_stack": 0.89}, {"atom": "Ga139", "bonds_angstrom": {"N125": 1.882, "N134": 1.892, "O154": 1.894, "O153": 1.958}, "bond_angles_degrees": [102.2, 106.6, 107.1, 108.9, 114.5, 117.1], "iao_charge": 0.97, "iao_charge_in_the_clean_stack": 0.9}, {"atom": "Ga109", "bonds_angstrom": {"N97": 1.905, "N94": 1.91, "O153": 1.923, "N93": 1.925}, "bond_angles_degrees": [101.3, 103.4, 107.2, 111.5, 115.1, 116.6], "iao_charge": 0.91, "iao_charge_in_the_clean_stack": 0.85}, {"atom": "O152", "bonds_angstrom": {"Ga137": 1.899, "Hf223": 2.055, "Hf238": 2.123}, "bond_angles_degrees": [111.8, 113.3, 129.1], "iao_charge": -0.75, "iao_charge_in_the_clean_stack": -0.79}, {"atom": "Hf222", "bonds_angstrom": {"O211": 2.055, "O179": 2.083, "O218": 2.158, "O156": 2.169, "O193": 2.18, "O234": 2.225, "O235": 2.278, "O239": 2.59}, "iao_charge": 1.59, "iao_charge_in_the_clean_stack": 1.64}, {"atom": "O153", "bonds_angstrom": {"Ga109": 1.923, "Ga138": 1.941, "Ga139": 1.958, "Ga142": 2.285}, "bond_angles_degrees": [94.4, 107.0, 110.2, 114.1, 114.2, 115.1], "iao_charge": -0.72, "iao_charge_in_the_clean_stack": -0.76}, {"atom": "Hf204", "bonds_angstrom": {"O241": 1.94, "O200": 1.983, "O157": 2.006, "O154": 2.035, "O179": 2.036}, "iao_charge": 1.54, "iao_charge_in_the_clean_stack": 1.54}], "distances_across_the_defect_angstrom": {"Ga142–Ga138": 3.11, "Ga138–Ga109": 3.17, "Ga138–Ga139": 3.27, "Ga139–Ga109": 3.28, "Ga142–Ga139": 3.42, "Ga142–Ga109": 3.54}, "new_bonds_angstrom": {"Ga109–O153": 1.92, "Ga138–O157": 1.97, "Ga139–O153": 1.96, "Ga142–O153": 2.29, "Ga142–O162": 2.02, "O176–Hf221": 2.2, "Hf181–O205": 2.57, "Hf184–O186": 2.39, "O193–Hf222": 2.18, "Hf222–O234": 2.22, "Hf222–O239": 2.59, "Hf228–O247": 2.28, "O232–Hf245": 2.52}, "broken_bonds_angstrom": {"O152–Hf222": 3.46, "O153–Hf204": 3.68, "O153–Hf222": 5.91, "O157–Hf245": 3.92, "O162–Hf201": 4.32, "O176–Hf238": 3.01, "Hf178–O186": 3.32, "Hf184–O235": 3.17, "Hf226–O233": 3.28, "O240–Hf263": 2.98}, "largest_move_of_a_host_atom_angstrom": {"within 5 Å": 3.26, "beyond": 0.89}, "included_correction_for_periodic_images_eV": 0.21, "near_atoms_angstrom": {"O153": [-0.09, 0.08, -0.27], "Ga138": [-1.72, 0.44], "Ga139": [-1.37, 1.36, 0.46], "Ga142": [1.91, 0.47, 0.76], "O157": [0.71, -0.79, 1.87], "Ga109": [0.0, 0.02, -2.19], "O154": [-1.06, 1.46, 2.33], "N129": [2.09, 2.19, -0.16], "N133": [-2.12, -2.23, 0.09], "N134": [-3.1, 0.74, -0.01], "N93": [-0.42, -1.81, -2.61], "N128": [3.09, -0.86, 0.02], "N125": [-0.9, 3.09, -0.11], "N123": [0.95, -3.09, 0.0], "N94": [-1.35, 1.29, -2.66], "N97": [1.79, 0.46, -2.68], "Hf204": [-0.47, -0.19, 3.38], "O162": [3.02, 1.49, 2.1], "O241": [-1.9, -1.31, 4.07], "O200": [-0.27, 1.17, 4.8], "O156": [2.95, -3.02, 2.6], "O179": [0.65, -1.13, 4.79], "Ga137": [0.55, -4.92, 0.53], "O211": [3.03, -1.04, 4.02], "O235": [-0.16, -3.4, 4.07], "Hf222": [1.96, -2.72, 4.51], "O152": [0.71, -5.17, 2.4], "Hf223": [-1.08, -5.09, 3.4], "Hf238": [1.72, 5.18, 3.48], "O234": [0.85, -2.95, 6.42], "O239": [2.75, -1.35, 6.56], "O193": [4.0, -3.08, 5.19], "O218": [2.12, -4.81, 5.02]}}, "higher_forms_without_the_electronic_search": {"r²SCAN": [{"net_spin_moment_mu_B": 0, "new_bonds_angstrom": {"Ga109–O153": 2.21, "Ga139–O153": 2.06, "Ga142–O153": 2.04, "O164–Hf228": 2.51, "O176–Hf221": 2.27, "Hf181–O205": 2.55, "Hf184–O186": 2.39, "O193–Hf222": 2.1, "Hf222–O234": 2.3, "Hf222–O239": 2.39, "Hf228–O247": 2.44}, "broken_bonds_angstrom": {"O152–Hf222": 3.68, "O153–Hf204": 3.33, "O153–Hf222": 5.71, "O176–Hf238": 2.99, "Hf178–O186": 3.34, "Hf184–O235": 3.16, "Hf226–O233": 3.23, "O240–Hf263": 3.14}}, {"eV_higher": 0.54, "net_spin_moment_mu_B": 0, "new_bonds_angstrom": {"Ga109–O153": 2.21, "Ga139–O153": 2.06, "Ga142–O153": 2.03, "O164–Hf228": 2.48, "Hf184–O186": 2.6, "Hf222–O234": 2.31, "Hf222–O239": 2.32, "Hf228–O247": 2.53}, "broken_bonds_angstrom": {"O152–Hf222": 3.69, "O153–Hf204": 3.33, "O153–Hf222": 5.74, "Hf178–O186": 3.2, "Hf184–O235": 3.18, "Hf226–O233": 3.2, "O240–Hf263": 3.15}}]}}, {"charge": "+2", "formation_energy_eV": {"HSE06": -2.28, "HISS": -2.76, "r²SCAN": -1.05}, "in_HSE06": {"net_spin_moment_mu_B": 1, "atoms": [{"atom": "Ga142", "bonds_angstrom": {"O157": 1.866, "N129": 1.898, "N128": 1.904, "O153": 2.003}, "bond_angles_degrees": [102.8, 107.7, 108.3, 111.2, 111.7, 114.4], "iao_charge": 0.95, "iao_charge_in_the_clean_stack": 0.9}, {"atom": "Ga138", "bonds_angstrom": {"N123": 1.919, "N133": 1.922, "O153": 2.069, "Hf204": 3.196}, "bond_angles_degrees": [76.6, 108.0, 108.1, 115.8, 116.8, 122.1], "iao_charge": 0.62, "iao_charge_in_the_clean_stack": 0.89}, {"atom": "Ga139", "bonds_angstrom": {"O154": 1.856, "N125": 1.888, "N134": 1.894, "O153": 2.016}, "bond_angles_degrees": [102.7, 103.7, 107.6, 108.6, 114.4, 118.7], "iao_charge": 0.95, "iao_charge_in_the_clean_stack": 0.9}, {"atom": "Ga109", "bonds_angstrom": {"N97": 1.908, "N94": 1.908, "N93": 1.914, "O153": 2.028}, "bond_angles_degrees": [104.2, 104.6, 105.9, 113.3, 113.3, 114.4], "iao_charge": 0.9, "iao_charge_in_the_clean_stack": 0.85}, {"atom": "O152", "bonds_angstrom": {"Ga137": 1.874, "Hf223": 2.061, "Hf238": 2.141}, "bond_angles_degrees": [112.8, 113.2, 129.2], "iao_charge": -0.76, "iao_charge_in_the_clean_stack": -0.79}, {"atom": "Hf222", "bonds_angstrom": {"O179": 2.07, "O156": 2.071, "O193": 2.095, "O211": 2.116, "O218": 2.18, "O234": 2.295, "O239": 2.362, "O235": 2.63}, "iao_charge": 1.57, "iao_charge_in_the_clean_stack": 1.64}, {"atom": "O153", "bonds_angstrom": {"Ga142": 2.003, "Ga139": 2.016, "Ga109": 2.028, "Ga138": 2.069}, "bond_angles_degrees": [108.3, 108.4, 108.6, 109.5, 109.8, 112.1], "iao_charge": -0.71, "iao_charge_in_the_clean_stack": -0.76}, {"atom": "Hf204", "bonds_angstrom": {"O200": 1.956, "O241": 2.024, "O154": 2.03, "O179": 2.035, "O157": 2.101, "Ga138": 3.196}, "iao_charge": 1.5, "iao_charge_in_the_clean_stack": 1.54}], "distances_across_the_defect_angstrom": {"Ga142–Ga109": 3.27, "Ga139–Ga109": 3.28, "Ga142–Ga138": 3.3, "Ga142–Ga139": 3.33, "Ga138–Ga139": 3.34, "Ga138–Ga109": 3.35}, "new_bonds_angstrom": {"Ga109–O153": 2.03, "Ga139–O153": 2.02, "Ga142–O153": 2.0, "O164–Hf228": 2.59, "Hf184–O186": 2.42, "O193–Hf222": 2.1, "Hf222–O234": 2.29, "Hf222–O239": 2.36, "Hf228–O247": 2.56}, "broken_bonds_angstrom": {"O152–Hf222": 3.68, "O153–Hf204": 3.38, "O153–Hf222": 5.84, "O176–Hf238": 2.99, "Hf178–O186": 3.32, "Hf184–O235": 3.11, "Hf226–O233": 3.2, "O240–Hf263": 3.17}, "largest_move_of_a_host_atom_angstrom": {"within 5 Å": 3.09, "beyond": 1.1}, "hirshfeld_spins": {"Ga138": 0.39, "Hf204": 0.19, "N133": 0.08, "N123": 0.07}, "hyperfine_couplings_MHz": [{"atom": "Ga138", "isotope": "Ga-69", "isotropic": 1662.9, "principal_values": [1567.1, 1567.3, 1854.3]}, {"atom": "Hf204", "isotope": "Hf-177", "isotropic": 92.3, "principal_values": [76.1, 76.9, 123.8]}, {"atom": "O153", "isotope": "O-17", "isotropic": -65.8, "principal_values": [-87.2, -55.1, -55.0]}, {"atom": "N133", "isotope": "N-14", "isotropic": 20.1, "principal_values": [15.7, 15.8, 28.6]}], "localised_orbitals": [{"eV": 0.29, "spin": "up", "filling": 1.0, "share_on_the_near_atoms": 0.78, "largest_shares": {"Ga138": 0.36, "Hf204": 0.11, "N133": 0.09, "N123": 0.09}}, {"eV": 2.31, "spin": "down", "filling": 0.0, "share_on_the_near_atoms": 0.8, "largest_shares": {"Ga138": 0.38, "Hf204": 0.12, "N133": 0.07, "O153": 0.07}}], "included_correction_for_periodic_images_eV": 0.16, "near_atoms_angstrom": {"O153": [-0.03, 0.04, -0.08], "Ga142": [1.81, 0.52, 0.56], "Ga138": [-0.49, -1.84, 0.63], "Ga139": [-1.42, 1.37, 0.53], "Ga109": [-0.01, 0.01], "O157": [1.62, 0.48, 2.42], "O154": [-1.12, 1.46, 2.36], "N128": [3.02, -0.82, -0.04], "N129": [2.2, 2.27, -0.06], "N93": [-0.46, -1.79, -2.57], "N123": [0.88, -3.06, 0.05], "N125": [-0.89, 3.07, -0.09], "N97": [1.76, 0.51, -2.63], "N94": [-1.36, 1.27, -2.6], "N134": [-3.13, 0.71, 0.04], "N133": [-2.28, -2.27, 0.06], "Hf204": [-0.2, -0.1, 3.29], "O241": [-1.75, -1.21, 3.97], "O156": [2.87, -2.73, 2.61], "O179": [0.8, -1.16, 4.7], "O200": [-0.29, 1.15, 4.8], "Ga137": [0.52, -4.91, 0.55], "O235": [-0.24, -3.48, 4.06], "O211": [3.36, -0.92, 4.25], "Hf222": [2.21, -2.67, 4.58], "O152": [0.68, -5.2, 2.39], "Hf223": [-1.13, -5.12, 3.38], "Hf238": [1.73, 5.17, 3.46], "O234": [0.86, -2.99, 6.4], "O239": [2.77, -1.5, 6.55], "O218": [2.2, -4.81, 4.99], "O193": [4.2, -3.11, 5.1]}}, "change of HSE06's formation energy in a cell of twice the area, eV": 0.13, "higher_forms_without_the_electronic_search": {"r²SCAN": [{"eV_higher": 1.1, "net_spin_moment_mu_B": 1, "new_bonds_angstrom": {"Ga109–Ga138": 2.82, "Ga139–O153": 2.05, "Ga142–O153": 2.07, "O164–Hf228": 2.46, "Hf184–O186": 2.7, "O193–Hf222": 2.13, "Hf222–O234": 2.31, "Hf222–O239": 2.34, "Hf228–O247": 2.48}, "broken_bonds_angstrom": {"O152–Hf222": 3.69, "O153–Hf222": 4.91, "Hf178–O186": 3.09, "Hf184–O235": 3.15, "Hf226–O233": 3.21, "O240–Hf263": 3.08}}]}}, {"charge": "+1", "formation_energy_eV": {"HSE06": -0.82, "HISS": -0.93, "r²SCAN": -0.1}, "in_HSE06": {"net_spin_moment_mu_B": 0, "atoms": [{"atom": "Ga142", "bonds_angstrom": {"O157": 1.879, "N129": 1.909, "N128": 1.912, "O153": 1.945}, "bond_angles_degrees": [105.2, 106.5, 110.0, 110.2, 111.1, 113.5], "iao_charge": 0.95, "iao_charge_in_the_clean_stack": 0.9}, {"atom": "Ga138", "bonds_angstrom": {"N123": 2.006, "N133": 2.01, "Hf204": 2.88}, "bond_angles_degrees": [106.5, 123.6, 129.1], "iao_charge": 0.32, "iao_charge_in_the_clean_stack": 0.89}, {"atom": "Ga139", "bonds_angstrom": {"O154": 1.867, "N125": 1.899, "N134": 1.902, "O153": 1.951}, "bond_angles_degrees": [103.3, 105.1, 105.1, 111.5, 113.3, 117.4], "iao_charge": 0.95, "iao_charge_in_the_clean_stack": 0.9}, {"atom": "Ga109", "bonds_angstrom": {"N97": 1.919, "N94": 1.92, "N93": 1.92, "O153": 1.942}, "bond_angles_degrees": [103.6, 104.9, 108.9, 112.4, 112.5, 113.9], "iao_charge": 0.9, "iao_charge_in_the_clean_stack": 0.85}, {"atom": "O153", "bonds_angstrom": {"Ga109": 1.942, "Ga142": 1.945, "Ga139": 1.951}, "bond_angles_degrees": [112.0, 112.8, 114.5], "iao_charge": -0.72, "iao_charge_in_the_clean_stack": -0.76}, {"atom": "O152", "bonds_angstrom": {"Ga137": 1.887, "Hf223": 2.055, "Hf238": 2.132}, "bond_angles_degrees": [112.8, 113.0, 129.3], "iao_charge": -0.76, "iao_charge_in_the_clean_stack": -0.79}, {"atom": "Hf222", "bonds_angstrom": {"O179": 2.068, "O156": 2.08, "O193": 2.099, "O211": 2.118, "O218": 2.181, "O234": 2.295, "O239": 2.374, "O235": 2.587}, "iao_charge": 1.57, "iao_charge_in_the_clean_stack": 1.64}, {"atom": "Hf204", "bonds_angstrom": {"O154": 2.031, "O179": 2.04, "O241": 2.042, "O200": 2.049, "O157": 2.114, "Ga138": 2.88}, "iao_charge": 1.5, "iao_charge_in_the_clean_stack": 1.54}], "distances_across_the_defect_angstrom": {"Ga139–Ga109": 3.23, "Ga142–Ga109": 3.24, "Ga142–Ga139": 3.28, "Ga142–Ga138": 3.32, "Ga138–Ga139": 3.35, "Ga138–Ga109": 3.58}, "new_bonds_angstrom": {"Ga109–O153": 1.94, "Ga139–O153": 1.95, "Ga142–O153": 1.95, "O164–Hf228": 2.65, "O176–Hf221": 2.23, "Hf184–O186": 2.43, "O193–Hf222": 2.1, "Hf222–O234": 2.3, "Hf222–O239": 2.37, "Hf228–O247": 2.61}, "broken_bonds_angstrom": {"Ga138–O153": 2.34, "O152–Hf222": 3.66, "O153–Hf204": 3.4, "O153–Hf222": 5.93, "O176–Hf238": 3.0, "Hf178–O186": 3.31, "Hf184–O235": 3.05, "Hf226–O233": 3.21, "O240–Hf263": 3.13}, "largest_move_of_a_host_atom_angstrom": {"within 5 Å": 3.21, "beyond": 1.08}, "localised_orbitals": [{"eV": 0.77, "spin": "both", "filling": 1.0, "share_on_the_near_atoms": 0.79, "largest_shares": {"Ga138": 0.39, "Hf204": 0.12, "N133": 0.09, "N123": 0.09}}], "included_correction_for_periodic_images_eV": 0.0, "near_atoms_angstrom": {"O153": [0.02, 0.16, -0.15], "Ga142": [1.79, 0.53, 0.56], "Ga139": [-1.38, 1.35, 0.51], "Ga109": [0.0, 0.03, -2.09], "Ga138": [-0.49, -1.85, 0.92], "O157": [1.63, 0.53, 2.43], "O154": [-1.11, 1.44, 2.36], "N128": [3.03, -0.81, -0.03], "N93": [-1.77, -2.58], "N123": [0.86, -3.06, 0.06], "N129": [2.22, 2.29, -0.06], "N134": [-3.11, 0.72, 0.04], "N133": [-2.26, -2.28, 0.06], "N125": [-0.89, 3.08, -0.09], "N94": [-1.35, 1.29, -2.62], "N97": [1.77, 0.52, -2.64], "Hf204": [-0.2, -0.16, 3.23], "O241": [-1.76, -1.21, 4.03], "O156": [2.89, -2.73, 2.62], "O179": [0.78, -1.16, 4.71], "Ga137": [0.53, -4.9, 0.54], "O200": [-0.33, 1.13, 4.82], "O235": [-0.22, -3.5, 4.11], "O211": [3.32, -0.91, 4.25], "Hf222": [2.19, -2.67, 4.58], "O152": [0.69, -5.2, 2.4], "Hf223": [-1.12, -5.13, 3.38], "Hf238": [1.72, 5.16, 3.46], "O234": [0.86, -2.98, 6.42], "O239": [2.76, -1.48, 6.55], "O218": [2.2, -4.81, 5.0], "O193": [4.18, -3.1, 5.1]}}, "change of HSE06's formation energy in a cell of twice the area, eV": 0.03, "higher_forms_without_the_electronic_search": {"r²SCAN": [{"eV_higher": 1.4, "net_spin_moment_mu_B": 0, "new_bonds_angstrom": {"Ga109–Ga138": 2.47, "Ga139–O153": 2.03, "Ga142–O153": 2.07, "O164–Hf228": 2.49, "O193–Hf222": 2.13, "Hf222–O234": 2.32, "Hf222–O239": 2.36, "Hf228–O247": 2.48}, "broken_bonds_angstrom": {"O152–Hf222": 3.68, "O153–Hf222": 4.8, "Hf178–O186": 3.05, "Hf184–O235": 3.13, "Hf226–O233": 3.22, "O240–Hf263": 3.02}}, {"eV_higher": 2.05, "net_spin_moment_mu_B": 0}]}}, {"charge": "0", "formation_energy_eV": {"HSE06": 3.89, "HISS": 4.41, "r²SCAN": 3.98}, "in_HSE06": {"net_spin_moment_mu_B": 1, "atoms": [{"atom": "Ga142", "bonds_angstrom": {"O157": 1.915, "N129": 1.933, "N128": 1.952}, "bond_angles_degrees": [103.0, 109.7, 112.5], "iao_charge": 0.69, "iao_charge_in_the_clean_stack": 0.9}, {"atom": "Ga138", "bonds_angstrom": {"O153": 1.914, "N123": 1.956, "N133": 1.968}, "bond_angles_degrees": [92.3, 109.0, 129.0], "iao_charge": 0.62, "iao_charge_in_the_clean_stack": 0.89}, {"atom": "Ga139", "bonds_angstrom": {"O154": 1.863, "N134": 1.915, "N125": 1.94}, "bond_angles_degrees": [100.9, 111.0, 114.7], "iao_charge": 0.71, "iao_charge_in_the_clean_stack": 0.9}, {"atom": "Ga109", "bonds_angstrom": {"N97": 1.933, "N94": 1.944, "N93": 1.953}, "bond_angles_degrees": [107.0, 110.5, 111.6], "iao_charge": 0.62, "iao_charge_in_the_clean_stack": 0.85}], "distances_across_the_defect_angstrom": {"Ga142–Ga109": 2.99, "Ga142–Ga139": 3.11, "Ga142–Ga138": 3.13, "Ga138–Ga139": 3.18, "Ga139–Ga109": 3.2, "Ga138–Ga109": 3.29}, "largest_move_of_a_host_atom_angstrom": {"within 5 Å": 0.19, "beyond": 0.16}, "hirshfeld_spins": {"Ga138": 0.17, "Ga109": 0.16, "Hf204": 0.12, "Ga142": 0.07}, "hyperfine_couplings_MHz": [{"atom": "Ga138", "isotope": "Ga-69", "isotropic": 884.3, "principal_values": [845.2, 849.7, 958.2]}, {"atom": "Ga109", "isotope": "Ga-69", "isotropic": 754.8, "principal_values": [709.9, 712.0, 842.5]}, {"atom": "Ga142", "isotope": "Ga-69", "isotropic": 225.9, "principal_values": [206.5, 209.7, 261.6]}, {"atom": "O153", "isotope": "O-17", "isotropic": -50.7, "principal_values": [-69.1, -41.9, -41.2]}], "localised_orbitals": [{"eV": -0.04, "spin": "down", "filling": 1.0, "share_on_the_near_atoms": 0.69, "largest_shares": {"Ga142": 0.11, "Ga138": 0.1, "Ga139": 0.1, "Ga109": 0.06}}, {"eV": 2.01, "spin": "up", "filling": 1.0, "share_on_the_near_atoms": 0.85, "largest_shares": {"Ga138": 0.17, "Ga109": 0.15, "Ga142": 0.08, "Hf204": 0.08}}, {"eV": 3.31, "spin": "down", "filling": 0.0, "share_on_the_near_atoms": 0.8, "largest_shares": {"Ga138": 0.16, "Ga109": 0.14, "Ga142": 0.08, "Ga139": 0.07}}, {"eV": 3.97, "spin": "up", "filling": 0.0, "share_on_the_near_atoms": 0.48, "largest_shares": {"Ga142": 0.08, "Ga109": 0.08, "Ga138": 0.06, "Ga139": 0.06}}, {"eV": 4.04, "spin": "down", "filling": 0.0, "share_on_the_near_atoms": 0.38, "largest_shares": {"Ga109": 0.06, "Ga142": 0.06, "Ga138": 0.05, "Ga139": 0.04}}], "included_correction_for_periodic_images_eV": 0.0, "near_atoms_angstrom": {"Ga142": [1.7, 0.54, 0.48], "Ga139": [-1.33, 1.26, 0.6], "Ga138": [-0.4, -1.78, 0.7], "Ga109": [0.09, 0.05, -1.99], "O157": [1.57, 0.71, 2.39], "O154": [1.54, 2.44], "N125": [-0.86, 3.01, -0.08], "N123": [0.91, -3.01, -0.07], "N128": [3.06, -0.76, -0.06], "N93": [-0.4, -1.74, -2.6], "O153": [0.34, -1.96, 2.45], "N134": [-3.07, 0.73, 0.0], "N133": [-2.2, -2.28, 0.06], "N94": [-1.29, 1.26, -2.62], "N129": [2.23, 2.31, -0.08], "Hf204": [-0.26, -0.11, 3.25], "N97": [1.83, 0.53, -2.68]}}, "change of HSE06's formation energy in a cell of twice the area, eV": -0.01, "higher_forms_without_the_electronic_search": {"HSE06": [{"eV_higher": 0.15, "net_spin_moment_mu_B": 1, "new_bonds_angstrom": {"Ga109–Ga139": 2.8, "Ga142–O153": 2.09, "O164–Hf228": 2.46, "O193–Hf222": 2.09, "Hf222–O234": 2.46, "Hf222–O239": 2.28, "Hf228–O247": 2.53}, "broken_bonds_angstrom": {"O152–Hf222": 3.69, "O153–Hf222": 4.35, "Hf184–O233": 2.87, "Hf222–O235": 2.84, "Hf226–O233": 3.31, "O240–Hf263": 2.99}}], "r²SCAN": [{"eV_higher": 0.16, "net_spin_moment_mu_B": 1, "new_bonds_angstrom": {"Ga109–Ga139": 2.79, "Ga142–O153": 2.09, "O164–Hf228": 2.5, "O193–Hf222": 2.13, "Hf222–O234": 2.37, "Hf222–O239": 2.32, "Hf228–O247": 2.51}, "broken_bonds_angstrom": {"O152–Hf222": 3.68, "O153–Hf222": 4.33, "Hf178–O186": 2.9, "Hf184–O235": 2.89, "Hf226–O233": 3.33, "O240–Hf263": 3.02}}]}}, {"charge": "−1", "formation_energy_eV": {"HSE06": 6.53, "HISS": 7.57, "r²SCAN": 6.04}, "in_HSE06": {"net_spin_moment_mu_B": 0, "atoms": [{"atom": "Ga142", "bonds_angstrom": {"N129": 1.95, "N128": 1.97, "O157": 1.993, "Ga109": 2.719}, "bond_angles_degrees": [96.2, 98.2, 99.0, 107.8, 109.3, 143.6], "iao_charge": 0.63, "iao_charge_in_the_clean_stack": 0.9}, {"atom": "Ga138", "bonds_angstrom": {"O153": 1.954, "N133": 1.986, "N123": 2.041}, "bond_angles_degrees": [87.5, 103.8, 130.6], "iao_charge": 0.54, "iao_charge_in_the_clean_stack": 0.89}, {"atom": "Ga139", "bonds_angstrom": {"O154": 1.88, "N134": 1.931, "N125": 2.021}, "bond_angles_degrees": [96.6, 105.3, 116.5], "iao_charge": 0.64, "iao_charge_in_the_clean_stack": 0.9}, {"atom": "Ga109", "bonds_angstrom": {"N97": 1.962, "N94": 1.985, "N93": 1.999, "Ga142": 2.719}, "bond_angles_degrees": [80.5, 101.6, 108.5, 109.4, 125.8, 126.3], "iao_charge": 0.53, "iao_charge_in_the_clean_stack": 0.85}], "distances_across_the_defect_angstrom": {"Ga142–Ga109": 2.72, "Ga138–Ga139": 2.9, "Ga142–Ga139": 3.06, "Ga142–Ga138": 3.1, "Ga139–Ga109": 3.18, "Ga138–Ga109": 3.25}, "new_bonds_angstrom": {"Ga109–Ga142": 2.72}, "largest_move_of_a_host_atom_angstrom": {"within 5 Å": 0.34, "beyond": 0.17}, "localised_orbitals": [{"eV": 2.02, "spin": "both", "filling": 1.0, "share_on_the_near_atoms": 0.85, "largest_shares": {"Ga109": 0.15, "Ga138": 0.15, "Ga142": 0.11, "Ga139": 0.09}}, {"eV": 4.49, "spin": "both", "filling": 0.0, "share_on_the_near_atoms": 0.69, "largest_shares": {"Ga139": 0.19, "Ga138": 0.11, "Ga142": 0.07, "N125": 0.05}}, {"eV": 4.64, "spin": "both", "filling": 0.0, "share_on_the_near_atoms": 0.44, "largest_shares": {"Ga142": 0.1, "Ga109": 0.08, "Ga138": 0.04, "O157": 0.04}}], "included_correction_for_periodic_images_eV": 0.06, "near_atoms_angstrom": {"Ga142": [1.64, 0.53, 0.34], "Ga139": [-1.34, 1.11, 0.7], "Ga138": [-0.49, -1.67, 0.77], "Ga109": [0.17, 0.06, -1.9], "O157": [1.54, 0.7, 2.32], "N125": [-0.86, 2.93, -0.04], "N123": [0.86, -2.96, -0.03], "N93": [-0.39, -1.72, -2.59], "N94": [-1.26, 1.24, -2.61], "N128": [3.08, -0.76, -0.08], "N134": [-3.1, 0.72, 0.01], "N133": [-2.23, -2.3, 0.05], "O153": [0.35, -1.99, 2.5], "O154": [-1.24, 1.57, 2.52], "N129": [2.33, -0.09], "Hf204": [-0.26, -0.11, 3.23], "N97": [1.88, 0.54, -2.73]}}, "change of HSE06's formation energy in a cell of twice the area, eV": 0.0, "higher_forms_without_the_electronic_search": {"r²SCAN": [{"net_spin_moment_mu_B": 0, "new_bonds_angstrom": {"Ga109–Ga138": 2.6, "Ga139–Ga142": 2.79}}, {"eV_higher": 0.56, "net_spin_moment_mu_B": 0, "new_bonds_angstrom": {"Ga109–O153": 1.84, "Ga142–O153": 1.87, "O164–Hf228": 2.46, "O193–Hf222": 2.13, "Hf222–O234": 2.48, "Hf222–O239": 2.3}, "broken_bonds_angstrom": {"O152–Hf222": 3.62, "O153–Hf204": 3.5, "O153–Hf222": 5.72, "Hf226–O233": 3.3}}]}}, {"charge": "−2", "formation_energy_eV": {"HSE06": 10.36, "HISS": 11.92, "r²SCAN": 9.19}, "in_HSE06": {"net_spin_moment_mu_B": 1, "atoms": [{"atom": "Ga142", "bonds_angstrom": {"N129": 1.957, "N128": 1.968, "O157": 1.971}, "bond_angles_degrees": [103.4, 107.4, 111.4], "iao_charge": 0.58, "iao_charge_in_the_clean_stack": 0.9}, {"atom": "Ga138", "bonds_angstrom": {"N133": 2.009, "N123": 2.024, "Hf204": 2.801}, "bond_angles_degrees": [106.4, 118.3, 130.3], "iao_charge": 0.33, "iao_charge_in_the_clean_stack": 0.89}, {"atom": "Ga139", "bonds_angstrom": {"O154": 1.918, "N125": 2.0, "N134": 2.006, "Ga109": 2.75}, "bond_angles_degrees": [94.1, 97.2, 97.5, 105.6, 108.1, 148.0], "iao_charge": 0.61, "iao_charge_in_the_clean_stack": 0.9}, {"atom": "Ga109", "bonds_angstrom": {"N94": 1.972, "N93": 1.993, "N97": 2.004, "Ga139": 2.75}, "bond_angles_degrees": [81.7, 104.5, 107.0, 107.3, 124.6, 125.5], "iao_charge": 0.53, "iao_charge_in_the_clean_stack": 0.85}, {"atom": "O153", "bonds_angstrom": {"Hf222": 2.056, "Hf204": 2.072, "Ga141": 2.216}, "bond_angles_degrees": [102.0, 109.0, 136.7], "iao_charge": -0.75, "iao_charge_in_the_clean_stack": -0.76}, {"atom": "O152", "bonds_angstrom": {"Ga137": 1.868, "Hf223": 1.996, "Hf238": 2.326}, "bond_angles_degrees": [101.3, 114.5, 128.2], "iao_charge": -0.76, "iao_charge_in_the_clean_stack": -0.79}, {"atom": "Hf222", "bonds_angstrom": {"O211": 2.012, "O153": 2.056, "O156": 2.062, "O179": 2.111, "O218": 2.226, "O193": 2.265, "O239": 2.766}, "iao_charge": 1.58, "iao_charge_in_the_clean_stack": 1.64}, {"atom": "Hf184", "bonds_angstrom": {"O202": 2.006, "O234": 2.101, "O197": 2.126, "O218": 2.148, "O176": 2.22, "O235": 2.272, "O253": 2.318}, "iao_charge": 1.53, "iao_charge_in_the_clean_stack": 1.55}], "distances_across_the_defect_angstrom": {"Ga139–Ga109": 2.75, "Ga142–Ga139": 2.89, "Ga138–Ga139": 2.9, "Ga142–Ga109": 3.12, "Ga138–Ga109": 3.2, "Ga142–Ga138": 3.24}, "new_bonds_angstrom": {"Ga109–Ga139": 2.75, "Ga141–O153": 2.22, "O164–Hf228": 2.43, "Hf187–O232": 2.52, "O193–Hf222": 2.27, "Hf222–O239": 2.77, "Hf228–O247": 2.52}, "broken_bonds_angstrom": {"Ga138–O153": 2.54, "O152–Hf222": 3.41, "Hf184–O233": 2.92, "Hf222–O235": 2.94, "Hf226–O233": 3.29}, "largest_move_of_a_host_atom_angstrom": {"within 5 Å": 0.96, "beyond": 0.88}, "hirshfeld_spins": {"Ga142": 0.27, "Ga109": 0.11, "Ga139": 0.08, "O157": 0.06}, "hyperfine_couplings_MHz": [{"atom": "Ga142", "isotope": "Ga-69", "isotropic": 2477.4, "principal_values": [2411.8, 2416.1, 2604.4]}, {"atom": "Ga109", "isotope": "Ga-69", "isotropic": 726.8, "principal_values": [699.6, 700.4, 780.2]}, {"atom": "Ga138", "isotope": "Ga-69", "isotropic": 144.3, "principal_values": [136.9, 142.4, 153.7]}, {"atom": "O157", "isotope": "O-17", "isotropic": -52.1, "principal_values": [-72.1, -42.4, -42.0]}], "localised_orbitals": [{"eV": 1.95, "spin": "up", "filling": 1.0, "share_on_the_near_atoms": 0.84, "largest_shares": {"Ga138": 0.27, "Ga109": 0.11, "Hf204": 0.1, "O153": 0.07}}, {"eV": 2.07, "spin": "down", "filling": 1.0, "share_on_the_near_atoms": 0.85, "largest_shares": {"Ga138": 0.26, "Ga109": 0.11, "Hf204": 0.1, "N133": 0.06}}, {"eV": 3.11, "spin": "up", "filling": 1.0, "share_on_the_near_atoms": 0.84, "largest_shares": {"Ga142": 0.26, "Ga109": 0.11, "Ga139": 0.08, "O157": 0.06}}, {"eV": 4.25, "spin": "down", "filling": 0.0, "share_on_the_near_atoms": 0.49, "largest_shares": {"Ga142": 0.13, "Ga109": 0.07, "Ga139": 0.04, "Ga138": 0.04}}, {"eV": 4.93, "spin": "up", "filling": 0.0, "share_on_the_near_atoms": 0.37, "largest_shares": {"Ga139": 0.08, "Ga138": 0.06, "Ga109": 0.05, "Ga142": 0.03}}, {"eV": 5.08, "spin": "down", "filling": 0.0, "share_on_the_near_atoms": 0.39, "largest_shares": {"Ga139": 0.08, "Ga138": 0.07, "Ga109": 0.06, "Hf181": 0.04}}], "included_correction_for_periodic_images_eV": 0.27, "near_atoms_angstrom": {"Ga139": [-1.18, 1.11, 0.44], "Ga142": [1.66, 0.6, 0.63], "Ga109": [-0.12, 0.07, -1.88], "Ga138": [-0.6, -1.72, 0.73], "O154": [-1.02, 1.37, 2.33], "N128": [2.97, -0.73, 0.02], "N123": [0.79, -2.98, -0.02], "Hf204": [-0.01, -0.33, 3.09], "N125": [-0.89, 3.01, -0.11], "N97": [1.68, 0.53, -2.61], "N93": [-0.51, -1.75, -2.61], "N134": [-3.11, 0.71, 0.03], "O157": [1.72, 0.83, 2.58], "N129": [2.23, 2.35, -0.05], "N94": [-1.41, 1.32, -2.69], "N133": [-2.37, -2.33, -0.01], "O153": [1.16, -1.95, 2.53], "Ga141": [2.51, -2.46, 0.85], "Ga137": [0.49, -4.82, 0.48], "O179": [0.76, -1.25, 4.85], "O156": [3.46, -2.78, 2.5], "Hf222": [-2.57, 4.16], "O211": [3.36, -0.9, 4.22], "O152": [0.69, -4.99, 2.33], "O235": [-0.33, -3.9, 4.63], "Hf223": [-1.01, -5.29, 3.33], "Hf238": [1.72, 5.1, 3.49], "O176": [5.1, 4.56], "O218": [2.37, -4.68, 4.87], "O193": [4.28, -3.01, 5.07], "O234": [0.72, -2.98, 6.63], "O239": [2.78, -1.46, 6.64], "Hf184": [0.77, -5.05, 6.26], "O197": [1.33, 4.75, 7.1], "O202": [-1.33, 5.58, 7.02], "O253": [2.58, -4.44, 7.57]}}, "change of HSE06's formation energy in a cell of twice the area, eV": 0.07, "higher_forms_without_the_electronic_search": {"r²SCAN": [{"eV_higher": 0.05, "net_spin_moment_mu_B": 1, "new_bonds_angstrom": {"Ga109–Ga139": 2.77, "Ga139–Ga142": 2.86, "O164–Hf228": 2.42, "O193–Hf222": 2.28, "Hf222–O239": 2.81, "Hf228–O247": 2.54}, "broken_bonds_angstrom": {"Ga138–O153": 2.51, "O152–Hf222": 3.36, "Hf222–O235": 2.93}}, {"eV_higher": 0.92, "net_spin_moment_mu_B": 1, "new_bonds_angstrom": {"Ga109–Ga139": 2.71, "Ga141–O153": 2.24, "O164–Hf228": 2.62, "O193–Hf222": 2.28, "Hf222–O239": 2.75, "Hf228–O247": 2.4}, "broken_bonds_angstrom": {"Ga138–O153": 2.49, "O152–Hf222": 3.38, "Hf184–O233": 2.94, "Hf222–O235": 2.85, "Hf226–O233": 3.33}}]}}, {"charge": "−3", "formation_energy_eV": {"HSE06": 14.11, "HISS": 16.3, "r²SCAN": 12.34}, "in_HSE06": {"net_spin_moment_mu_B": 0, "atoms": [{"atom": "Ga142", "bonds_angstrom": {"N129": 1.973, "N128": 2.038, "O157": 2.081, "Ga139": 2.631}, "bond_angles_degrees": [96.3, 102.0, 102.3, 103.5, 111.2, 137.4], "iao_charge": 0.47, "iao_charge_in_the_clean_stack": 0.9}, {"atom": "Ga138", "bonds_angstrom": {"N133": 2.018, "N123": 2.059, "Ga139": 2.693, "Hf204": 2.919}, "bond_angles_degrees": [64.8, 103.7, 106.0, 113.9, 128.1, 139.2], "iao_charge_in_the_clean_stack": 0.89}, {"atom": "Ga139", "bonds_angstrom": {"O154": 1.965, "N125": 2.039, "N134": 2.101, "Ga142": 2.631, "Ga138": 2.693, "Ga109": 2.782}, "iao_charge": 0.53, "iao_charge_in_the_clean_stack": 0.9}, {"atom": "Ga109", "bonds_angstrom": {"N94": 2.003, "N93": 2.012, "N97": 2.058, "Ga139": 2.782}, "bond_angles_degrees": [83.9, 102.1, 104.2, 107.1, 119.5, 131.8], "iao_charge": 0.44, "iao_charge_in_the_clean_stack": 0.85}, {"atom": "O153", "bonds_angstrom": {"Hf222": 2.041, "Hf204": 2.071, "Ga141": 2.207}, "bond_angles_degrees": [101.2, 109.7, 137.3], "iao_charge": -0.75, "iao_charge_in_the_clean_stack": -0.76}, {"atom": "O152", "bonds_angstrom": {"Ga137": 1.879, "Hf223": 1.998, "Hf238": 2.306}, "bond_angles_degrees": [100.3, 114.3, 128.0], "iao_charge": -0.76, "iao_charge_in_the_clean_stack": -0.79}, {"atom": "Hf222", "bonds_angstrom": {"O211": 2.004, "O153": 2.041, "O156": 2.044, "O179": 2.123, "O218": 2.228, "O193": 2.295}, "iao_charge": 1.58, "iao_charge_in_the_clean_stack": 1.64}, {"atom": "O235", "bonds_angstrom": {"Hf185": 2.013, "Hf223": 2.05, "Hf184": 2.254}, "bond_angles_degrees": [101.0, 107.7, 140.6], "iao_charge": -0.78, "iao_charge_in_the_clean_stack": -0.78}], "distances_across_the_defect_angstrom": {"Ga142–Ga139": 2.63, "Ga138–Ga139": 2.69, "Ga139–Ga109": 2.78, "Ga138–Ga109": 2.89, "Ga142–Ga109": 3.16, "Ga142–Ga138": 3.18}, "new_bonds_angstrom": {"Ga109–Ga139": 2.78, "Ga138–Ga139": 2.69, "Ga139–Ga142": 2.63, "Ga141–O153": 2.21, "O164–Hf228": 2.41, "O193–Hf222": 2.29, "Hf228–O247": 2.59}, "broken_bonds_angstrom": {"Ga138–O153": 2.67, "O152–Hf222": 3.35, "Hf222–O235": 2.94}, "largest_move_of_a_host_atom_angstrom": {"within 5 Å": 0.92, "beyond": 0.85}, "localised_orbitals": [{"eV": 2.44, "spin": "both", "filling": 1.0, "share_on_the_near_atoms": 0.85, "largest_shares": {"Ga109": 0.13, "Hf204": 0.1, "Ga139": 0.07}}, {"eV": 3.1, "spin": "both", "filling": 1.0, "share_on_the_near_atoms": 0.85, "largest_shares": {"Ga142": 0.2, "Ga109": 0.12, "Ga138": 0.09, "Ga139": 0.08}}, {"eV": 5.12, "spin": "both", "filling": 0.0, "share_on_the_near_atoms": 0.55, "largest_shares": {"Ga139": 0.13, "Ga138": 0.08, "Ga142": 0.06, "Ga109": 0.05}}], "included_correction_for_periodic_images_eV": 0.64, "near_atoms_angstrom": {"Ga139": [-1.05, 1.06, 0.54], "Ga138": [-0.65, -1.6, 0.55], "Ga142": [1.55, 0.69, 0.7], "Ga109": [-0.16, -0.06, -1.84], "N128": [2.92, -0.67, 0.03], "Hf204": [-0.02, 3.06], "N123": [0.77, -2.97, -0.04], "O154": [-1.13, 1.44, 2.47], "N125": [-0.88, 2.99, -0.09], "N97": [1.66, 0.5, -2.62], "N134": [-3.06, 0.71, 0.05], "N129": [2.38, -0.04], "N94": [-1.4, 1.26, -2.68], "N93": [-0.53, -1.85, -2.7], "O153": [1.14, -1.87, 2.5], "O157": [1.7, 0.96, 2.76], "N133": [-2.42, -2.35, -0.05], "Ga141": [2.47, -2.42, 0.83], "Ga137": [0.48, -4.8, 0.48], "O156": [3.45, -2.73, 2.47], "O179": [0.76, -1.18, 4.86], "Hf222": [2.24, -2.51, 4.1], "O211": [3.35, -0.85, 4.2], "O152": [0.7, -4.92, 2.35], "O235": [-0.33, -3.82, 4.7], "Hf185": [-0.96, -2.18, 5.68], "Hf223": [-1.0, -5.22, 3.36], "Hf238": [1.69, 5.17, 3.52], "O218": [2.32, -4.6, 4.88], "O193": [4.29, -2.96, 5.03], "Hf184": [0.76, -4.92, 6.34]}}, "change of HSE06's formation energy in a cell of twice the area, eV": 0.19}], "to_add_to_HSE06's_formation_energies_eV": {"with N from GaN that is in equilibrium with the element Ga": -1.12}, "charges_tried_and_not_held": {"HSE06": {"−4": "an electron lay in the stack's own empty states, wholly or in part"}, "r²SCAN": {"−4": "an electron lay in the stack's own empty states, wholly or in part"}}, "agreement_of_the_functionals": {"formation_energies_of_one_sign": "7 of 7"}, "run_times": ["r²SCAN relaxation in our DFT code (263 atoms): 176 s on 16 vCPUs (AMD EPYC).", "search of the defect's forms with the learned potential PET-MAD, 2 runs (262 atoms): 284 to 320 s each on 16 vCPUs (AMD EPYC).", "r²SCAN single point with a search for lower states in our DFT code (263 atoms): 182 s on 32 vCPUs (AMD EPYC).", "r²SCAN rough single points on the proposed forms in our DFT code, 4 runs (262 atoms): 250 to 266 s each on 16 vCPUs (AMD EPYC 9755).", "r²SCAN relaxation in our DFT code, 46 runs (262 to 263 atoms): 14 to 63 s each on one H100.", "relaxations with a learned potential, and not DFT, 14 runs (262 atoms): 10 to 29 s each on one shared H100.", "r²SCAN single point with a search for lower states in our DFT code, 7 runs (262 atoms): 18 to 30 s each on one H100.", "HSE06 relaxation in our DFT code, 2 runs (263 to 526 atoms): 33 to 49 s each on one H200.", "HSE06 single point with a search for lower states in our DFT code (263 atoms): 1,140 s on 32 vCPUs (AMD EPYC).", "HSE06 relaxation in our DFT code, 17 runs (262 to 525 atoms): 21 to 185 s each on one H100.", "HSE06 single point with a search for lower states in our DFT code, 17 runs (262 atoms): 52 to 195 s each on one H100.", "HISS single point with a search for lower states in our DFT code, 7 runs (262 atoms): 69 to 111 s each on one H100.", "HISS single point with a search for lower states in our DFT code (263 atoms): 1,463 s on 32 vCPUs (AMD EPYC).", "TASK single point with a search for lower states in our DFT code, 7 runs (262 atoms): 18 to 29 s each on one H100.", "TASK single point with a search for lower states in our DFT code (263 atoms): 170 s on 32 vCPUs (AMD EPYC)."]}